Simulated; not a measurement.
{"formula": "IrGe", "space_group": "Pnma", "property": "relaxed structure and ground state", "method": {"name": "BLYP", "program": "dft", "in_general": "The crystal is relaxed with density functional theory in a plane-wave PAW code, using BLYP, a GGA functional, with spin. DFT starts from a learned potential's guess (PET-MAD or PET-OMat) where that lies near the starting structure, and from the starting structure too where the guess goes far. A few collinear magnetic orders are tried wherever a moment survives, and the relaxation keeps the starting symmetry unless such an order lowers it. All this is at 0 K, for perfectly ordered crystals, without zero-point energy, spin–orbit coupling, a Hubbard U or long-range dispersion forces."}, "structure": {"cell": {"a": 5.649, "b": 3.77, "c": 6.471}, "sites": [["Ir", "4c", -0.0089, 0.25, 0.2216], ["Ge", "4c", 0.2098, 0.25, 0.5847]], "relaxed_in": "BLYP", "starting_structure": "a measured one from the Crystallography Open Database", "before_relaxation": {"space_group": "Pnma", "cell": {"a": 5.611, "b": 3.49, "c": 6.281}, "sites": [["Ir", "4c", 0.01, 0.25, 0.192], ["Ge", "4c", 0.185, 0.25, 0.59]]}}, "values": {"volume_Å3_per_atom": 17.23, "density_g_per_cm3": 12.76, "formation_energy_eV_per_atom": -0.243, "band_gap_eV": 0.0, "magnetic_order": "none"}, "measured": ["Measured at an unlisted temperature: a = 5.611 Å, b = 3.490 Å and c = 6.281 Å (Wyckoff, Crystal Structures, volume 1, 1963; COD 9008933). The relaxed volume is 12.0% larger. In the measured cell, the relaxed fractional coordinates put every atom within 0.22 Å of its measured place. One Ge atom's 2 nearest Ge in the measured crystal lie at a mean of 2.94 Å, and in the relaxed one the same atoms lie at a mean of 3.22 Å. One Ir atom's 4 nearest Ir in the measured crystal lie at a mean of 2.94 Å, and in the relaxed one the same atoms lie at a mean of 3.14 Å. Either the calculation or the measurement may be at fault, since published coordinates are often much less sure than the cell."], "notes_on_the_results": {"notes": ["Relaxed IrGe: space group Pnma, 8 atoms in the primitive cell, 17.23 Å³ per atom, 12.76 g/cm³", "Neighbours: Ir has 6 Ge at 2.53 to 2.68 Å and 2 Ir at 2.85 Å. Ge has 6 Ir at 2.53 to 2.68 Å [distorted trigonal prism]. The shortest Ge–Ge distance is 3.22 Å.", "Formation energy: −0.243 eV per atom, from fcc Ir (space group Fm-3m) and Ge (space group Fd-3m).", "Magnetism: no moments. No lower state came from starting with parallel spins.", "Band gap (BLYP): none, so it is a metal. The density of states at the Fermi level, averaged over about 0.1 eV, is 0.49 per eV per atom."]}, "run_times": {"this_calculation": ["BLYP single point, 5 runs (8 atoms): from 6 s (224 k-points, light settings) to 11 s (660 k-points) on 4 vCPUs (AMD EPYC), summing to 40 s.", "BLYP relaxation (8 atoms, 320 k-points, 8 steps): 18 s on 4 vCPUs (AMD EPYC).", "BLYP single point with band energies (8 atoms, 320 k-points, bands at 290 k-points): 16 s on 4 vCPUs (AMD EPYC).", "Together these used 4.9 vCPU-minutes."]}}